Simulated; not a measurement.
{"formula": "Mo2CrB2", "space_group": "P4/mbm", "property": "surface energy and work function", "of": {"face": "(1 0 0)", "termination": "half a plane of Cr, with B at 0.67 Å beneath it as cut"}, "method": {"name": "r²SCAN on a slab", "program": "dft", "known_error": "In our r²SCAN tests on four faces of Fe and Ni, work functions were 0.25 to 1.0 eV too low, and Fe's mean surface energy matched measurement; other magnets' are untested."}, "notes": ["The surface stress is rough: in our test on one face of a metal, it went from 0.8 to 1.9 N/m with the mesh and the thickness.", "The moments are sizes, for each element's outermost atoms, however deep those lie. Each is within a sphere whose radius is about 0.4 of its atom's shortest bond, so a change in that bond at the face changes the value by that alone.", "The cut leaves half of one plane on each side, and a face that ends in a whole plane can have very different values.", "The slab is bare and stoichiometric. A learned potential (PET-OMat) chose its cut and starting positions, from which r²SCAN relaxed it. A reconstruction may have been missed, and no other thickness was tried.", "The remaining notes are on the crystal's structure and ground state.", "r²SCAN can give a metal moments that are too large, or that the real one lacks, and can choose the wrong order."], "caution": "Some of these results are doubtful; see the notes after them.", "structure": {"cell": {"a": 5.829, "c": 3.107}, "sites": [["Mo", "4g", 0.1775, 0.6775, 0], ["Cr", "2b", 0, 0, 0.5], ["B", "4h", 0.3866, 0.8866, 0.5]], "relaxed_in": "r²SCAN", "starting_structure": "a calculated one from the Materials Project", "slab": {"atoms": 40, "thickness_A": 11.6, "surface_cell": {"a": 3.11, "b": 11.67, "gamma": 90.0}}}, "values": {"surface_energy_J_per_m2": 3.23, "work_function_eV": 4.31, "tensile_surface_stress_averaged_over_directions_N_per_m": 3.1, "outer_atoms_move_out_from_slab_middle_A": {"Cr": 0.14}, "moment_within_spheres_of_topmost_atoms_μB": {"Cr": 3.35}, "their_moment_within_spheres_in_the_crystal_μB": {"Cr": 1.1}}, "ground_state": {"method": "r²SCAN", "program": "dft", "energy_above_hull_meV_per_atom": 0, "magnetic_order": "antiferromagnetic"}, "notes_on_the_results": {"notes": ["Those differ slightly, which adds to the error of any difference between the runs, and can by itself fail a check.", "The slab was started in the crystal's magnetic order, and no other was tried, but the spins of some Cr atoms near a face turned over.", "The cut breaks 22.1 Mo–B (2.33 Å), 22.1 Mo–Cr (2.65 Å), 16.5 Mo–Mo (2.93 to 3.03 Å), 11.0 Cr–B (2.34 to 2.36 Å) and 5.5 B–B (1.87 Å) bonds per nm², for the two new faces together.", "Another cut of this face gives 3.27 J/m², as the mean of its two sides."]}, "run_times": {"this_property": ["The learned potential PET-OMat, first guess at the structure, which DFT may not use (20 atoms): 11 s on 4 vCPUs (AMD EPYC).", "The learned potential PET-OMat, screening and relaxations of candidate slabs, 4 runs: from 33 s (at most 96 atoms, 1 face) to 1.9 min (at most 145 atoms, 6 faces) on 16 vCPUs, summing to 4.6 min.", "r²SCAN relaxation in a fixed cell, 4 runs (spin-polarised, cell with vacuum): from 1.8 min (20 atoms, 84 k-points, 5 steps) to 8.0 min (60 atoms, 36 k-points, 8 steps) on 16 vCPUs, summing to 24 min.", "r²SCAN single point, 9 runs (spin-polarised): from 55 s (20 atoms, 1,085 k-points) to 24 min (60 atoms, 72 k-points, cell with vacuum) on 16 vCPUs, summing to 47 min.", "r²SCAN relaxation in a fixed cell, with its SCF unconverged (40 atoms, 48 k-points, spin-polarised, cell with vacuum): 15 min on 16 vCPUs (AMD EPYC).", "r²SCAN relaxation in a fixed cell (40 atoms, 48 k-points, spin-polarised, cell with vacuum, 4 steps): 63 min on 32 vCPUs (Intel Xeon).", "Together these used 58 vCPU-hours.", "These runs were for 5 cuts of its faces together."]}}